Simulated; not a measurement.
{"formula": "BaSrZnWO6", "space_group": "F-43m", "property": "effective masses", "method": {"name": "r²SCAN without spin–orbit coupling or phonons, as the bare bands' conductivity masses, averaged over each edge's carriers at 300 K", "program": "The DFT code and BoltzTraP2 26.3.1", "known_error": "In our tests against HSE06 with spin–orbit coupling, r²SCAN's mean masses were 8% off for the electrons of 12 semiconductors and 13% off for the holes of nine, which were mostly too light."}, "notes": ["The distance to the next band is the least at one k-point, among the states within 0.1 eV of the edge.", "Spin–orbit coupling on its heavy atoms can change the masses markedly.", "The remaining notes are on the crystal's structure and ground state.", "In a wide-gap oxide of Ti, V, Nb, Ta, Mo or W, the gap in r²SCAN is typically 0 to 15% below the measured edge of absorption, by our tests."], "caution": "Some of these results are doubtful; see the notes after them.", "values": {"electron_mass_mₑ": 1.7, "electron_density_of_states_mass_mₑ": 4.0, "effective_density_of_conduction_states_at_300_K_per_cm3": 2e+20, "conduction_bottom_at": "X", "distance_to_the_next_conduction_band_eV": 0.57, "hole_mass_mₑ": 0.88, "hole_density_of_states_mass_mₑ": 10, "effective_density_of_valence_states_at_300_K_per_cm3": 8e+20, "valence_top_at": "L", "distance_to_the_next_valence_band_eV": 0.0}, "structure": {"cell": {"a": 8.039}, "sites": [["Ba", "4a", 0, 0, 0], ["Sr", "4b", 0.5, 0.5, 0.5], ["Zn", "4c", 0.25, 0.25, 0.25], ["W", "4d", 0.75, 0.75, 0.75], ["O", "24g", 0.5111, 0.25, 0.25]], "relaxed_in": "r²SCAN", "starting_structure": "a calculated one from the Materials Project"}, "ground_state": {"method": "r²SCAN", "program": "dft", "energy_above_hull_meV_per_atom": 13, "magnetic_order": "none"}, "notes_on_the_results": {"notes": ["Two bands meet at the valence top.", "HSE06 puts the valence top at Γ, so the holes' masses may differ from these."]}, "run_times": {"this_property": ["r²SCAN single point with band energies, 3 runs (10 atoms, 4×4×4 k-mesh): from 8 s (bands at 22 k-points) to 23 s (bands at 137 k-points) on 4 vCPUs (AMD EPYC), summing to 39 s.", "r²SCAN single point with band energies, 4 runs (10 atoms, 4×4×4 k-mesh): from 12 s (bands at 249 k-points) to 22 s (bands at 320 k-points) on 16 vCPUs (AMD EPYC), summing to 65 s.", "BoltzTraP2, band interpolation and Boltzmann transport (10 atoms, 7 bands, 626 irreducible k-points): 29 s on 4 vCPUs (AMD EPYC).", "Together these used 22 vCPU-minutes."]}}